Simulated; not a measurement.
{"formula": "C6H10Ag2I2N2S2", "space_group": "P-1", "property": "refractive index and optical absorption", "method": {"name": "r²SCAN+rVV10 by independent particles, moved to HSE06's gap, without excitons, local fields, phonons or spin–orbit coupling", "program": "dft", "known_error": "In our tests on 54 crystals with direct gaps over 1.2 eV, it missed the refractive index measured below the gap by 3% on average, while Abbe numbers were about a quarter too high, and absorption near the edge was often only half the measured."}, "notes": ["Local fields would lower the index and the absorption most for light polarised perpendicular to its chains. If p, d or f levels of I form a band edge, spin–orbit coupling mixes them, which can brighten a weak or forbidden transition, though not one that parity forbids, and can shrink the spread between polarisations.", "The onsets share the error of HSE06's gap. In our tests on 80 compounds of Cu or Ag, HSE06 missed the measured gap by 0.35 eV on average, and was usually too narrow.", "Coordinates of k are in the reciprocal axes of the conventional cell.", "The remaining notes are on the crystal's structure and ground state.", "r²SCAN+rVV10 puts Cu's and Ag's filled d levels too high, so such a compound's gap is typically 0.6 to 1.1 eV too narrow, and can close."], "caution": "Some of these results are doubtful; see the notes after them.", "values": {"refractive_index_at_long_wavelengths": 2.06, "electronic_permittivity": 4.26, "refractive_index_at_589_nm": 2.26, "refractive_index_at_589_nm_by_polarisation": {"at 39° from c": 2.0, "at 20° from a": 2.19, "at 53° from c": 2.55}, "birefringence_at_long_wavelengths": 0.324, "birefringence_at_589_nm": 0.557, "abbe_number": null, "onset_of_direct_absorption_at_1_per_μm_eV": 2.27, "onset_above_band_gap_eV": 0.25, "onset_of_direct_absorption_at_10_per_μm_eV": 2.65, "direct_absorption_at_589_nm_per_μm": 0.06, "efficiency_of_an_ideal_solar_cell_0.5_μm_thick_by_direct_absorption_percent": 15.6}, "structure": {"cell": {"a": 8.15, "b": 9.271, "c": 9.596, "alpha": 103.75, "beta": 106.83, "gamma": 103.7}, "sites": [["Ag", "2i", 0.1145, 0.4391, 0.0888], ["Ag", "2i", 0.3246, 0.4512, 0.8684], ["C", "2i", 0.0156, 0.2276, 0.503], ["C", "2i", 0.0226, 0.0637, 0.2669], ["C", "2i", 0.0804, 0.6682, 0.4326], ["C", "2i", 0.2649, 0.9001, 0.7252], ["C", "2i", 0.3547, 0.8727, 0.6096], ["C", "2i", 0.3619, 0.6099, 0.4685], ["N", "2i", 0.0704, 0.863, 0.6442], ["N", "2i", 0.2591, 0.7131, 0.5006], ["H", "2i", 0.0301, 0.9537, 0.2868], ["H", "2i", 0.0544, 0.9619, 0.8549], ["H", "2i", 0.1597, 0.1431, 0.2995], ["H", "2i", 0.2863, 0.83, 0.802], ["H", "2i", 0.3195, 0.0241, 0.7964], ["H", "2i", 0.299, 0.4958, 0.4766], ["H", "2i", 0.3487, 0.9569, 0.5468], ["H", "2i", 0.3651, 0.5928, 0.3524], ["H", "2i", 0.4958, 0.8848, 0.6668], ["H", "2i", 0.4996, 0.6635, 0.5528], ["S", "2i", 0.0389, 0.5064, 0.7074], ["S", "2i", 0.2271, 0.2364, 0.6026], ["I", "2i", 0.2446, 0.7711, 0.117], ["I", "2i", 0.3701, 0.2878, 0.0904]], "relaxed_in": "r²SCAN+rVV10", "starting_structure": "a measured one from the Crystallography Open Database"}, "ground_state": {"method": "r²SCAN+rVV10", "program": "dft", "energy_above_hull_meV_per_atom": 181, "magnetic_order": "none"}, "notes_on_the_results": {"notes": ["Every transition is moved up by 0.73 eV, which makes the least direct gap 2.10 eV, as in HSE06. The band gap in HSE06 is 2.02 eV, and without phonons nothing is absorbed between the two.", "The transition across r²SCAN+rVV10's least direct gap, at the zone-boundary point k = (0, 0.5, 0), is forbidden or nearly so: its Kane energy 2|p|²/m is under 0.01 eV. No transition at that point up to 3.0 eV higher has a mean Kane energy of 1 eV.", "Some polarisation reaches 1 per μm at 2.26 eV, and at 2.65 eV all of them do, a spread of 0.39 eV. The first polarisation lies at 56° from a and the last at 49° from b, 48° apart.", "Up to 9 eV, the mean ε₂, smoothed by 0.1 eV, has peaks of 2.2 at 3.0 eV, 4.4 at 7.2 eV and 4.2 at 8.2 eV.", "Light of 589 nm lies above the direct gap, so the index there is the real part of a complex one, which we haven't tested and which can change fast with the wavelength. The mean index rises by 0.2408 from 656 to 486 nm, for an Abbe number of 5.2, which doesn't count, since the crystal absorbs at or near those wavelengths.", "Sunlight (AM1.5G) offers 14.2 mA/cm² above the band gap of 2.02 eV, of which a film 500 nm thick on a mirror, with no reflection at its front, absorbs 9.9 by direct transitions. With only the radiative loss of a perfect absorber with that gap, a film's efficiency would be 15.6%.", "Spin–orbit coupling, which is left out, narrows the least direct gap by 0.13 eV, and may move the onsets by as much.", "The remaining notes are on the crystal's structure and ground state.", "Its volume ends 5% smaller than in the measured structure from which it began. The calculation leaves out thermal and zero-point expansion."]}, "run_times": {"this_property": ["HSE06 single point with band energies (48 atoms, 18 k-points, bands at 6 k-points): 41 s on 32 vCPUs (AMD EPYC).", "r²SCAN+rVV10 single point with independent-particle optics (48 atoms, 36 k-points, 266 bands, k·p interpolation between the k-points): 82 s on 16 vCPUs (AMD EPYC).", "r²SCAN+rVV10 single point with independent-particle optics (48 atoms, 36 k-points, 1 k-point for the optics, 61 empty bands): 44 s on 16 vCPUs (AMD EPYC).", "Together these used 55 vCPU-minutes."]}}